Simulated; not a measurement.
{"formula": "NaTl2InBr4", "space_group": "P2/m", "property": "Bader charges", "method": {"name": "r²SCAN+rVV10, with Bader's analysis of the density", "program": "our DFT code", "known_error": "In our tests on over 100 crystals, our DFT code's and VASP's mean charges of an element differed by 0.01 e in the median, and by about 0.3 e at most, in perchlorates, where our DFT code's match a calculation with all the electrons."}, "notes": ["Sites are numbered by element in the order of the structure's list, and are given only where an element's atoms differ by 0.05 e or more.", "A Bader charge is not an oxidation state: in a salt it's usually smaller, and in an alloy it also counts how the atoms share the space.", "Our own script averages the atoms' charges, and gives any maximum of the density on a bond between two like atoms of a non-metal or metalloid to those atoms.", "The values leave out spin–orbit coupling.", "The remaining notes are on the crystal's structure and ground state.", "Without spin–orbit coupling, the gap in r²SCAN+rVV10 of a halide of Tl or Pb is typically about 10% too narrow.", "With spin–orbit coupling a gap in r²SCAN+rVV10 is usually too narrow, so it needn't be nearer the real one than the gap without."], "values": {"mean_charges_e": {"Na": 0.88, "Tl": 0.66, "In": 0.71, "Br": -0.73}, "charges_of_unlike_sites_e": {"Tl1": 0.64, "Tl2": 0.69}, "mean_basin_volumes_Å3": {"Na": 10.4, "Tl": 32.8, "In": 29.9, "Br": 40.1}}, "structure": {"cell": {"a": 7.893, "b": 4.485, "c": 7.942, "beta": 108.67}, "sites": [["Na", "1a", 0, 0, 0], ["Tl", "1e", 0.5, 0.5, 0], ["Tl", "1g", 0.5, 0, 0.5], ["In", "1f", 0, 0.5, 0.5], ["Br", "2m", 0.2343, 0, 0.7617], ["Br", "2n", 0.2263, 0.5, 0.2282]], "relaxed_in": "r²SCAN+rVV10", "starting_structure": "a calculated one from the Alexandria database"}, "ground_state": {"method": "r²SCAN+rVV10", "program": "our DFT code", "energy_above_hull_meV_per_atom": 53, "magnetic_order": "none"}, "run_times": {"this_property": ["Our DFT code, r²SCAN+rVV10 single point with Bader charges (8 atoms, 144 k-points): 25 s on 4 vCPUs (Intel Xeon)."]}}